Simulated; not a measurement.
{"formula": "TiSnO4", "space_group": "I-4m2", "property": "quasiparticle band gap", "method": {"name": "G₀W₀ from r²SCAN with the DFT code's correction for the incomplete basis, without phonons or spin–orbit coupling, but for the values that name the coupling", "program": "The DFT code, with the basis correction from", "known_error": "In our tests on 28 compounds of Ti, V or Cr, G₀W₀ from r²SCAN with the basis correction and the self-energy's diagonal alone missed 9 measured band gaps by 0.3 eV on average (by 6% in the median) and by 0.9 at worst, and was too wide in 7 and too narrow in 2. It lay from 0.27 eV below to 2.61 eV above the 19 measured optical gaps, which excitons can lower, and differed from them by 32% in the median. Spin–orbit coupling was included in 24 of those tests."}, "notes": ["For the gap with spin–orbit coupling, each band edge is moved as the coupling moves it in r²SCAN.", "Excitons absorb light below this gap: by some tens of meV in a covalent semiconductor, by up to several tenths of an eV in an oxide, and by 1 to 4 eV where molecular ions or separate groups, such as NO₂⁻ or VO₄³⁻, hold them.", "Coordinates of k are in the reciprocal axes of the conventional cell."], "values": {"band_gap_eV": 4.03, "gap_type": "indirect", "valence_top_at": "near k = (0.4, 0.4, 1)", "conduction_bottom_at": "Γ", "least_direct_gap_eV": 4.38, "least_direct_gap_at": "zone-boundary point k = (0, 0, 1)", "numerical_error_eV": 0.25, "quasiparticle_weight_at_valence_top": 0.73, "quasiparticle_weight_at_conduction_bottom": 0.73, "gap_between_the_same_states_in_r²SCAN_eV": 2.78, "gap_between_the_same_states_with_bare_exchange_eV": 15.6, "band_gap_with_spin_orbit_eV": 4.03, "least_direct_gap_with_spin_orbit_eV": 4.38}, "structure": {"cell": {"a": 3.853, "c": 10.197}, "sites": [["Ti", "2a", 0, 0, 0], ["Sn", "2c", 0, 0.5, 0.25], ["O", "4e", 0, 0, 0.1954], ["O", "4f", 0, 0.5, 0.0424]], "relaxed_in": "r²SCAN", "starting_structure": "a calculated one from the Alexandria database"}, "ground_state": {"method": "r²SCAN", "program": "dft", "energy_above_hull_meV_per_atom": 82, "band_gap_eV": 2.77, "band_gap_with_spin_orbit_eV": 2.77, "magnetic_order": "none"}, "notes_on_the_results": {"notes": ["On 75 k-points, with the screening and the empty bands cut off at 100 eV, G₀W₀'s gap is an unconverged 4.16 eV between the final edge states. Extrapolating the mesh, from 32 and 75 points, changes that by 0.00 eV. The DFT code's own correction for the incomplete basis, taken from two further runs on that finer mesh, one without it and one with it and with the program's own choice of bands and screening cutoff, changes it by −0.12 eV. An edge lies between the mesh's points, where the correction is interpolated. The numerical error is about ±0.25 eV, mostly from the basis. The basis's share of that error isn't measured for this crystal, but is taken as 40% of the correction, and at least 0.25 eV.", "The compact d levels of Ti converge very slowly with the basis in GW, so where they form a band edge, the gap rests on the DFT code's correction for that basis, and may be off by a few tenths of an eV. Its accuracy isn't established for Ti, where the error may be larger.", "Spin–orbit coupling changes r²SCAN's gap by under 0.02 eV.", "As is usual, this G₀W₀ takes only the self-energy's diagonal, and linearises the quasiparticle equation. The weights Z are from the runs without the basis correction.", "The DFT code gives the quasiparticle levels and their correction for the basis, and our own scripts extrapolate them in k-points and interpolate them onto a denser mesh of k-points.", "The remaining notes are on the crystal's structure and ground state.", "Another structure of this formula, one from the Materials Project in space group Cmmm, lies 56 meV per atom below the crystal."]}, "run_times": {"this_property": ["G₀W₀@r²SCAN quasiparticle energies with their ground state, 2 runs (6 atoms, 197 bands, 100 eV screening cutoff): 9 s (32 k-points) and 15 s (75 k-points) on 4 vCPUs (AMD EPYC).", "r²SCAN single point with band energies, 2 runs (6 atoms, 147 k-points): 4 s (bands at 10 k-points) and 5 s (bands at 2 k-points) on 4 vCPUs (AMD EPYC).", "G₀W₀@r²SCAN quasiparticle energies without the basis correction, with their ground state (6 atoms, 75 k-points, 197 bands, 100 eV screening cutoff): 18 s on 4 vCPUs (Intel Xeon).", "G₀W₀@r²SCAN quasiparticle energies with the basis correction, with their ground state (6 atoms, 75 k-points, 148 bands, 101 eV screening cutoff): 23 s on 4 vCPUs (Intel Xeon).", "r²SCAN+SOC single point with band energies (6 atoms, 147 k-points, with a search for the band edges over many further k-points): 7 s on 16 vCPUs (AMD EPYC).", "Together these used 6.8 vCPU-minutes."]}}